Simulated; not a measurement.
{"formula": "ZnAl2O4", "space_group": "Fd-3m", "property": "lattice thermal conductivity", "of": {"temperature_K": 300}, "method": {"name": "the phonons' Boltzmann equation with three-phonon, four-phonon and isotope scattering, and wave-like tunnelling between branches, on forces from r²SCAN", "program": "The DFT code, phono3py 4.13 and FourPhonon 1.3, with our own scripts for the force constants", "known_error": "In our test of r²SCAN near 300 K on 44 crystals that are bonded in three dimensions, it lay typically 13% above single crystals' measured values and 50% above polycrystals', and one in ten was off by a factor of 2."}, "notes": ["The crystal is taken as perfectly ordered, and any mixing of its elements on one kind of site, as in a solid solution, would usually lower the conductivity, and greatly if their masses differ widely.", "The conductivity is a mean over directions, for the perfect lattice as it is at 0 K, whether or not that survives to this temperature.", "The force constants were fitted to the forces in 44 randomly displaced supercells, with Born charges found by perturbation theory with r²SCAN.", "The strongest bonds set the cubic forces' share, which says little of a loosely held atom.", "The carriers' medians are weighted by the heat that each mode carries, and that of the free path needn't be the product of the other two. These medians follow whichever modes still carry the heat, so more scattering can raise them.", "Branches are counted from the lowest at each wavevector.", "The phonons' mesh has 729 wavevectors, and a listed mode's share of the heat is that of all its equivalent wavevectors together. The modes nearest Γ also stand for the longer waves that the mesh misses, so their shares, and those of the lowest frequencies, depend on the mesh.", "Tunnelling between branches is in the conductivity, and is left out of the shares of the heat and of the medians. Tunnelling isn't calculated again for any figure in grains, with one isotope or without four-phonon scattering.", "The grains' walls are taken to scatter every phonon.", "Wavevectors q are in the reciprocal axes of the conventional cell.", "The remaining notes are on the crystal's structure and ground state.", "The gap in r²SCAN is typically 20 to 30% too narrow, by our tests."], "structure": {"origin_choice": 2, "cell": {"a": 8.079}, "sites": [["Zn", "8a", 0.125, 0.125, 0.125], ["Al", "16d", 0.5, 0.5, 0.5], ["O", "32e", 0.2641, 0.2641, 0.2641]], "relaxed_in": "r²SCAN", "starting_structure": "a measured one from the Crystallography Open Database"}, "values": {"conductivity_W_per_m_K": 29, "isotopically_pure_conductivity_W_per_m_K": 30, "conductivity_in_100_nm_grains_W_per_m_K": 15, "lattice_thermal_diffusivity_mm2_per_s": 9.8, "isochoric_heat_capacity_MJ_per_m3_K": 2.98, "heat_carriers": {"median_free_path_nm": 110, "median_speed_km_per_s": 4.4, "median_lifetime_ps": 21, "percent_of_heat_capacity_that_carries_half_the_heat": 0.9}, "frequency_below_which_heat_is_carried_cm-1": {"50%": 101, "90%": 303}, "percent_of_heat_by_frequency_cm-1": {"0 to 50": 10, "50 to 100": 38, "100 to 150": 28, "150 to 200": 4, "200 to 250": 2, "250 to 300": 7, "300 to 350": 4, "350 to 400": 1, "400 to 450": 2, "over 450": 3}, "percent_of_heat_by_branch": {"1": 27, "2": 29, "3": 24, "4": 0, "5": 0, "6": 1, "7 to 42": 20}, "modes_that_carry_the_most_heat": [{"branch": 3, "at": "q = (1/9, 1/9, 1/9)", "equivalent_wavevectors": 8, "frequency_cm-1": 74, "speed_km_per_s": 9.0, "lifetime_ps": 53, "percent_of_heat": 9.4}, {"branch": 1, "at": "q = (1/9, 1/9, 1/9)", "equivalent_wavevectors": 8, "frequency_cm-1": 36, "speed_km_per_s": 4.4, "lifetime_ps": 100, "percent_of_heat": 4.5}, {"branch": 2, "at": "q = (1/9, 1/9, 1/9)", "equivalent_wavevectors": 8, "frequency_cm-1": 36, "speed_km_per_s": 4.4, "lifetime_ps": 100, "percent_of_heat": 4.5}, {"branch": 3, "at": "q = (1/3, 1/9, 1/9)", "equivalent_wavevectors": 24, "frequency_cm-1": 127, "speed_km_per_s": 7.4, "lifetime_ps": 16, "percent_of_heat": 3.9}, {"branch": 3, "at": "q = (2/9, 0, 0)", "equivalent_wavevectors": 6, "frequency_cm-1": 74, "speed_km_per_s": 7.8, "lifetime_ps": 39, "percent_of_heat": 3.8}, {"branch": 2, "at": "q = (1/3, 1/9, 1/9)", "equivalent_wavevectors": 24, "frequency_cm-1": 78, "speed_km_per_s": 4.7, "lifetime_ps": 36, "percent_of_heat": 3.7}, {"branch": 1, "at": "q = (1/3, 1/9, 1/9)", "equivalent_wavevectors": 24, "frequency_cm-1": 72, "speed_km_per_s": 5.1, "lifetime_ps": 30, "percent_of_heat": 3.6}, {"branch": 2, "at": "q = (2/9, 2/9, 0)", "equivalent_wavevectors": 12, "frequency_cm-1": 72, "speed_km_per_s": 5.3, "lifetime_ps": 46, "percent_of_heat": 3.4}], "heat_capacity_weighted_anharmonic_linewidth_percent_of_frequency": 0.79, "cubic_forces_at_classical_thermal_displacements_percent_of_harmonic": 12, "four_phonon_percent_of_heat_carrying_phonons_scattering": 3, "tunnelling_percent_of_conductivity": 3}, "measured": ["Measured: thermal conductivity 27.3 W/(m K) (ceramic, 97.0% dense, xenon flash)."], "ground_state": {"method": "r²SCAN", "program": "dft", "energy_above_hull_meV_per_atom": 0, "magnetic_order": "none"}, "notes_on_the_results": {"notes": ["The conductivity would be 3% higher without four-phonon scattering, and unchanged in the relaxation-time approximation.", "Our own correction for the longest sound waves, which phono3py's mesh samples poorly, gives 14% of the conductivity.", "A separate calculation of its harmonic spectrum, by frozen waves, found no imaginary mode at its own wavevectors."]}, "run_times": {"this_property": ["Drawing of randomly displaced supercells: 1 s on 4 vCPUs (AMD EPYC).", "r²SCAN single point, 16 runs: from 9 s (42 atoms, 9 k-points) to 40 s (56 atoms, 9 k-points) on 4 vCPUs, summing to 5.6 min.", "r²SCAN single point, 32 runs: from 4 s (42 atoms, 18 k-points) to 26 s (70 atoms, 9 k-points) on 16 vCPUs, summing to 5.8 min.", "r²SCAN DFPT permittivity and Born charges with their ground state (14 atoms, 4×4×4 k-mesh, 4×4×4 k-mesh for the field's response in a reduced basis): 84 s on 4 vCPUs (Intel Xeon).", "phono3py and FourPhonon, phonon Boltzmann transport with three-phonon scattering and randomly sampled four-phonon processes, after a fit of force constants to given forces (14 atoms, 729 three-phonon q-points): 62 s on 16 vCPUs (AMD EPYC).", "Together these used 2.3 vCPU-hours."]}}